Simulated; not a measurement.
{"material": "amorphous SiO₂/largely crystalline HfO₂ with an oxide layer of 75% W and 25% Rb", "family": "dipole layers between amorphous silica and largely crystalline hafnia", "design": {"dopant": "W", "codopant": "Rb", "share": 25}, "added_cations_1e14_per_cm2": {"Rb": 1.81, "W": 5.44}, "method": "Learned potentials made this structure. NEP89 quenched the two films, and PET-MAD relaxed them, and then, with every mass set to 25 u, melted the middle of the stack at 5000 K, held it at 3200 K for 4.5 ps, cooled it to 1400 K in 9 ps and then to 100 K, and relaxed it. r²SCAN at 500 eV (PAW, Γ point, dipole correction) then relaxed it for up to 12 steps, towards 0.12 eV/Å. Atoms tagged 0 stayed where the potentials put them, and those tagged 2 moved as one body. The undoped stacks' and crystalline oxides' values were calculated beforehand in the DFT code, with the same PAW files. A threshold shift is the vacuum step of a blank, which is the same stack with a layer of HfO₂, less this stack's.", "check_against_measurements": "This method missed its check: for six elements, differences between mean shifts were 0.32 V off, where 0.25 was allowed and predicting no change gives 0.44. That supports a large change's direction, and not its size. The other quantities are unchecked. No measured shift was compared for Rb. No measured shift was compared for W.", "limits": "There is no silicon channel, gate metal or fixed charge, and the layer was put at the interface by hand. The potentials have no explicit long-range electrostatics. PET-MAD's energies favour large dipoles more than r²SCAN's do, so it probably exaggerates differences between layers. The slab's free faces can set its gap. The melt's height is fixed by an assumed volume for each oxide, which the added thickness mostly repeats.", "note": "This is one small glass. Its step scatters from glass to glass by 0.6 to 1.2 V, depending on the layer, so only the mean of many is a prediction. A state's shares are as the DFT code divides it among the atoms, and another division would give other shares.", "zero_of_the_shifts": "The blank only adds HfO₂ to HfO₂, which should shift nothing, yet its vacuum step lies 0.26 ± 0.05 V from that of the stack with no layer, for an unknown cause. So the zero of these shifts is unsure by about that much, and those from the blank were mostly more negative than the measured ones.", "threshold_shift_of_all_cells_V": {"mean": -0.943, "standard_error": 0.091, "cells": 125, "mean_from_the_stack_with_no_layer": -0.665}, "r2SCAN": {"vacuum_step_hafnia_less_silica_eV": -2.411, "slab_gap_eV": 1.595, "highest_filled_state_shares": {"O": 0.95, "Si": 0.05, "Hf": 0.0, "W": 0.0, "Rb": 0.0}, "lowest_empty_state_shares": {"O": 0.38, "Si": 0.0, "Hf": 0.07, "W": 0.56, "Rb": 0.0}, "threshold_shift_V": 0.766, "largest_force_left_eV_per_angstrom": 0.078, "dopants": {"Rb": {"effective_coordination_number": 5.62, "oxygen_bond_angstrom": 2.932, "share_of_its_oxygens_on_Si": 0.42, "share_of_its_oxygens_on_Hf": 0.25}, "W": {"effective_coordination_number": 4.09, "oxygen_bond_angstrom": 1.805, "share_of_its_oxygens_on_Si": 0.08, "share_of_its_oxygens_on_Hf": 0.65}}, "Si_O_Si_bridges": 45, "oxygens_on_one_Si": 5, "O_O_bonds": 0}, "structure_from_the_learned_potentials": {"cell_angstrom": [10.5, 10.5, 30.0], "elements": "O Si Si O O Si Si O O Si O O Si O O O O O Si O O O O O O O O O Si O O Si O O O Si Si O O O Si O O O Si O O Si O O Si Si Si O Si O O O O Si O O Si Si Si O Si Si O O O O O O Hf O Hf Hf O O O O Hf Hf O Hf O O O O O O Hf Hf O O Hf Hf O O Hf O O Hf Hf O O O O Hf Hf O O Hf O O Hf O O O O O Hf O O Hf O Hf O Hf O O O O Hf O O O Hf O O O O Hf O O O O O O O O O O O W O W Rb W W O O O W O W O O O Rb", "tags": "011101000001011010001111010101010000000011110111101000111001010111011001112211222121221112221211221122122221111211211122121212111222221211221121111111111111111111111111111", "positions_angstrom": [[0.079, 10.281, 7.499], [9.006, 3.754, 11.18], [6.224, 4.285, 12.537], [1.175, 3.557, 9.673], [1.404, 2.57, 7.296], [7.056, 3.511, 8.88], [5.028, 10.358, 6.864], [2.867, 2.865, 5.185], [10.083, 4.404, 7.519], [9.795, 4.608, 5.908], [2.537, 8.238, 8.268], [8.484, 3.466, 9.658], [1.362, 2.436, 5.674], [7.382, 9.994, 16.368], [5.078, 0.542, 10.93], [9.0, 10.304, 5.34], [8.801, 6.821, 9.88], [5.268, 10.115, 8.443], [1.043, 3.939, 8.095], [8.203, 4.44, 5.556], [0.241, 9.258, 9.67], [5.666, 5.544, 11.596], [1.32, 1.228, 11.05], [0.999, 6.812, 10.046], [4.459, 1.349, 6.56], [9.876, 10.3, 12.277], [0.972, 0.906, 5.284], [6.302, 7.482, 9.701], [0.024, 10.211, 5.862], [1.936, 3.447, 12.278], [4.045, 9.175, 6.331], [4.998, 2.162, 10.783], [6.815, 3.069, 7.34], [0.403, 8.743, 5.341], [2.076, 5.134, 7.7], [9.358, 0.05, 8.552], [3.682, 5.298, 7.922], [0.218, 3.483, 5.147], [10.279, 6.094, 5.458], [7.656, 1.917, 5.221], [5.673, 5.983, 9.988], [10.017, 5.022, 11.294], [7.753, 4.107, 12.12], [3.489, 2.534, 10.342], [0.621, 7.326, 6.081], [4.147, 5.603, 9.479], [5.377, 2.939, 12.144], [4.749, 9.805, 9.947], [8.286, 9.194, 8.693], [2.228, 7.192, 5.87], [9.035, 8.9, 12.335], [4.264, 2.882, 6.031], [7.805, 0.562, 6.085], [8.265, 0.832, 7.63], [10.212, 1.0, 11.252], [6.028, 2.535, 9.638], [6.598, 5.045, 9.059], [6.435, 10.212, 6.081], [4.238, 3.925, 7.289], [10.09, 6.574, 10.826], [4.31, 6.599, 7.169], [6.194, 2.175, 16.448], [3.308, 7.849, 6.879], [1.957, 2.695, 10.813], [1.009, 8.081, 8.929], [9.442, 0.975, 9.848], [7.058, 3.302, 5.769], [7.838, 8.123, 9.789], [3.98, 8.658, 10.578], [5.545, 3.432, 5.152], [0.199, 7.421, 7.665], [9.715, 2.452, 11.838], [9.607, 7.423, 21.131], [6.297, 7.459, 15.91], [4.218, 3.868, 23.327], [0.336, 3.871, 24.802], [8.384, 8.031, 19.526], [3.128, 7.19, 19.594], [5.634, 5.623, 22.844], [3.104, 5.618, 23.039], [2.778, 0.367, 24.85], [7.1, 2.029, 19.251], [6.882, 2.117, 24.428], [0.332, 5.731, 20.73], [8.355, 5.619, 23.04], [6.883, 9.117, 24.428], [10.409, 9.012, 18.971], [9.838, 0.307, 21.153], [3.795, 7.14, 14.84], [8.027, 7.367, 24.851], [5.587, 3.871, 24.799], [5.631, 2.121, 22.842], [0.69, 2.426, 17.315], [1.633, 9.116, 24.429], [2.434, 3.62, 17.72], [10.268, 0.598, 17.095], [1.633, 5.617, 24.43], [4.22, 7.368, 23.329], [6.146, 4.422, 14.156], [1.897, 3.503, 20.631], [1.633, 2.117, 24.428], [0.337, 0.371, 24.801], [2.096, 9.704, 16.825], [9.47, 3.868, 23.328], [9.469, 7.37, 23.328], [0.336, 7.373, 24.804], [0.382, 2.122, 22.844], [4.365, 5.321, 19.198], [0.724, 7.097, 17.225], [8.123, 8.341, 15.605], [5.698, 5.639, 20.798], [3.105, 9.117, 23.04], [2.244, 4.902, 14.712], [8.366, 3.781, 19.325], [8.028, 0.367, 24.85], [8.589, 7.524, 17.608], [6.695, 0.428, 17.955], [4.433, 3.886, 21.225], [2.778, 7.365, 24.852], [3.104, 2.12, 23.038], [7.425, 9.677, 19.287], [8.354, 9.119, 23.039], [3.377, 0.429, 19.454], [2.779, 3.867, 24.853], [1.613, 7.347, 21.017], [9.468, 0.369, 23.326], [4.618, 0.61, 21.047], [5.689, 2.308, 20.744], [6.986, 4.021, 20.774], [4.218, 0.369, 23.327], [5.586, 0.372, 24.8], [0.384, 5.623, 22.845], [8.355, 2.119, 23.038], [5.586, 7.371, 24.803], [0.857, 9.259, 20.834], [0.383, 9.121, 22.844], [10.132, 8.884, 15.675], [4.81, 0.025, 18.104], [6.883, 5.617, 24.429], [5.633, 9.121, 22.845], [6.988, 6.733, 19.9], [1.881, 5.579, 19.36], [8.029, 3.867, 24.852], [0.469, 1.917, 20.675], [8.319, 3.261, 15.191], [7.6, 4.405, 17.488], [4.372, 7.177, 21.127], [10.0, 7.586, 12.114], [10.438, 4.32, 16.975], [9.509, 5.614, 19.095], [9.077, 6.302, 15.527], [1.106, 2.342, 15.296], [3.93, 7.396, 17.67], [2.578, 9.099, 19.502], [9.884, 2.53, 18.947], [0.432, 9.426, 17.163], [8.244, 8.761, 13.723], [4.725, 6.678, 16.219], [4.458, 10.462, 15.12], [6.827, 3.724, 15.882], [3.098, 3.945, 19.331], [1.898, 0.466, 21.087], [7.861, 8.903, 11.217], [3.724, 2.565, 14.406], [2.179, 3.285, 14.147], [5.114, 4.934, 16.413], [9.836, 6.021, 17.112], [4.253, 2.456, 19.22], [9.756, 3.888, 21.123], [1.685, 1.452, 18.827], [2.757, 6.909, 12.262]]}, "structure_after_r2SCAN": {"cell_angstrom": [10.5, 10.5, 30.0], "elements": "O Si Si O O Si Si O O Si O O Si O O O O O Si O O O O O O O O O Si O O Si O O O Si Si O O O Si O O O Si O O Si O O Si Si Si O Si O O O O Si O O Si Si Si O Si Si O O O O O O Hf O Hf Hf O O O O Hf Hf O Hf O O O O O O Hf Hf O O Hf Hf O O Hf O O Hf Hf O O O O Hf Hf O O Hf O O Hf O O O O O Hf O O Hf O Hf O Hf O O O O Hf O O O Hf O O O O Hf O O O O O O O O O O O W O W Rb W W O O O W O W O O O Rb", "tags": "011101000001011010001111010101010000000011110111101000111001010111011001112211222121221112221211221122122221111211211122121212111222221211221121111111111111111111111111111", "positions_angstrom": [[0.079, 10.281, 7.499], [9.008, 3.819, 11.175], [6.21, 4.429, 12.438], [1.129, 3.595, 9.677], [1.404, 2.57, 7.296], [7.092, 3.571, 8.849], [5.028, 10.358, 6.864], [2.867, 2.865, 5.185], [10.083, 4.404, 7.519], [9.795, 4.608, 5.908], [2.537, 8.238, 8.268], [8.512, 3.555, 9.644], [1.362, 2.436, 5.674], [7.238, 10.778, 16.179], [5.076, 0.661, 10.927], [9.0, 10.304, 5.34], [8.759, 6.852, 9.886], [5.268, 10.115, 8.443], [1.043, 3.939, 8.095], [8.203, 4.44, 5.556], [0.232, 9.292, 9.655], [5.759, 5.684, 11.478], [1.345, 1.29, 11.057], [0.95, 6.878, 10.087], [4.459, 1.349, 6.56], [9.849, 10.383, 12.222], [0.972, 0.906, 5.284], [6.29, 7.544, 9.544], [0.024, 10.211, 5.862], [2.01, 3.568, 12.199], [4.045, 9.175, 6.331], [4.985, 2.281, 10.755], [6.815, 3.069, 7.34], [0.403, 8.743, 5.341], [2.076, 5.134, 7.7], [9.358, 0.05, 8.552], [3.682, 5.298, 7.922], [0.218, 3.483, 5.147], [10.279, 6.094, 5.458], [7.656, 1.917, 5.221], [5.702, 6.052, 9.864], [9.971, 5.114, 11.361], [7.722, 4.065, 12.112], [3.486, 2.598, 10.244], [0.621, 7.326, 6.081], [4.16, 5.612, 9.468], [5.268, 3.122, 12.116], [4.791, 9.892, 9.967], [8.33, 9.181, 8.599], [2.228, 7.192, 5.87], [8.922, 9.043, 12.246], [4.264, 2.882, 6.031], [7.805, 0.562, 6.085], [8.265, 0.832, 7.63], [10.228, 1.077, 11.215], [6.078, 2.638, 9.676], [6.618, 5.107, 8.944], [6.435, 10.212, 6.081], [4.238, 3.925, 7.289], [10.032, 6.658, 10.862], [4.31, 6.599, 7.169], [6.163, 2.931, 16.437], [3.308, 7.849, 6.879], [1.972, 2.753, 10.771], [0.996, 8.104, 8.921], [9.456, 1.024, 9.816], [7.058, 3.302, 5.769], [7.818, 8.157, 9.695], [4.061, 8.742, 10.64], [5.545, 3.432, 5.152], [0.199, 7.421, 7.665], [9.75, 2.528, 11.808], [9.514, 8.25, 20.961], [6.02, 8.342, 15.761], [4.127, 4.719, 23.148], [0.245, 4.722, 24.622], [8.294, 8.822, 19.347], [3.017, 8.038, 19.417], [5.543, 6.474, 22.665], [3.013, 6.469, 22.86], [2.687, 1.218, 24.67], [6.998, 2.829, 19.11], [6.791, 2.968, 24.248], [0.254, 6.557, 20.546], [8.264, 6.47, 22.86], [6.792, 9.968, 24.248], [10.301, 9.729, 18.793], [9.737, 1.143, 20.961], [3.627, 7.695, 14.628], [7.936, 8.218, 24.672], [5.496, 4.722, 24.62], [5.54, 2.972, 22.663], [0.554, 3.178, 17.166], [1.542, 9.967, 24.25], [2.323, 4.434, 17.543], [10.146, 1.327, 17.017], [1.542, 6.468, 24.25], [4.128, 8.22, 23.149], [6.099, 4.776, 14.024], [1.768, 4.378, 20.454], [1.542, 2.968, 24.248], [0.246, 1.222, 24.621], [1.93, 10.396, 16.555], [9.379, 4.719, 23.148], [9.378, 8.221, 23.148], [0.245, 8.224, 24.624], [0.291, 2.973, 22.664], [4.263, 6.135, 19.006], [0.502, 7.853, 16.975], [7.927, 9.068, 15.496], [5.579, 6.469, 20.62], [3.014, 9.968, 22.86], [2.465, 5.253, 14.481], [8.26, 4.584, 19.215], [7.937, 1.218, 24.671], [8.42, 8.284, 17.435], [6.584, 1.203, 17.788], [4.316, 4.725, 21.047], [2.686, 8.216, 24.673], [3.013, 2.971, 22.859], [7.349, 10.466, 19.12], [8.263, 9.97, 22.86], [3.284, 1.254, 19.296], [2.688, 4.718, 24.674], [1.52, 8.181, 20.849], [9.377, 1.22, 23.147], [4.506, 1.444, 20.892], [5.582, 3.136, 20.57], [6.861, 4.842, 20.63], [4.127, 1.22, 23.147], [5.495, 1.224, 24.621], [0.293, 6.474, 22.666], [8.264, 2.97, 22.858], [5.495, 8.222, 24.624], [0.746, 10.082, 20.646], [0.292, 9.972, 22.664], [9.921, 9.676, 15.471], [4.711, 0.782, 17.976], [6.792, 6.468, 24.25], [5.542, 9.972, 22.665], [6.904, 7.516, 19.727], [1.784, 6.43, 19.167], [7.938, 4.718, 24.672], [0.373, 2.742, 20.507], [8.35, 3.863, 15.186], [7.619, 5.226, 17.346], [4.28, 8.022, 20.937], [9.846, 7.69, 12.128], [10.378, 5.088, 16.764], [9.426, 6.411, 18.935], [8.808, 6.982, 15.38], [1.01, 2.908, 15.197], [3.685, 8.111, 17.441], [2.444, 9.936, 19.299], [9.772, 3.337, 18.793], [0.281, 10.141, 16.956], [8.022, 9.102, 13.576], [4.557, 7.371, 16.043], [4.378, 10.694, 14.735], [6.842, 4.405, 15.773], [2.985, 4.771, 19.145], [1.794, 1.292, 20.918], [7.797, 9.012, 11.08], [3.708, 2.786, 14.458], [2.248, 3.607, 14.058], [5.16, 5.69, 16.235], [9.642, 6.727, 16.929], [4.141, 3.28, 19.048], [9.644, 4.72, 20.959], [1.596, 2.28, 18.667], [2.89, 6.857, 12.079]]}, "run_times": ["melt and quench of 2 cells with the learned potential PET-MAD, 64 runs (171 atoms): 2,789 to 5,677 s each on 4 vCPUs (AMD EPYC, Intel Xeon).", "r²SCAN relaxation, 128 runs (171 atoms): 146 to 1,477 s each on 16 vCPUs (AMD EPYC, Intel Xeon).", "HSE06 single point, 4 runs (171 atoms): 483 to 1,180 s each on 16 vCPUs (AMD EPYC, Intel Xeon)."]}